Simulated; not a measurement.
{"formula": "Ba7LaRh3", "space_group": "R3m", "property": "orbital make-up of the electronic states", "method": {"name": "r²SCAN+rVV10, with Löwdin's projections of the states", "program": "our DFT code", "known_error": "In our tests on 61 crystals, our DFT code and VASP agreed within 0.05 eV on a centre and 1 point on a share nine times in ten, but another choice of orbitals often changes a share by 10 to 60% of itself, and typically moves a centre by 0.1 eV, or by 0.3 for an early metal's d and 0.7 for a metal's p."}, "notes": ["Our DFT code projects the states on free atoms' orbitals, made orthogonal by Löwdin's method, and our own script averages over energy, so counts and shares are approximate.", "A shell's centre is the mean energy of the middle 80% of its filled states, over all its element's atoms, and its marks are the means around their 10% and 90% points. Its count includes its share of the bonds, so a formally empty shell has one too.", "Energies are from the Fermi level, and states are counted down to −12 eV, or −17 for Ba 5p and La 5d. A shell may have gaps between its marks, so its centre is a mean and needn't be a level. Weight in a distant band can pull a mark far out, and the centre too.", "Densities of states are of both spins, and are converged to about 5%, except beside narrow peaks and in dips. Those at the Fermi level are averaged over about 0.1 eV, so beside a steep edge they take in its tail.", "The rest of the states lies in shells that aren't named, such as most elements' outer s, or in no orbital, as between the atoms. Most metals' empty p shells aren't projected on, so their neighbours' counts and shares take in part of that weight.", "The empty d shell of Ba is projected on for the shares, and not for the counts.", "The d shells of Ba and La are wide enough to take in part of the neighbours' states, so their weight in the filled states and at the Fermi level can be too high.", "The f shell of La is empty in the free atom, so its count is mixed in from other states, and its weight in the filled states and at the Fermi level depends much on the projection.", "These states are calculated without spin–orbit coupling, which would split Ba 5p."], "caution": "The crystal's structure or ground state is in some doubt; see the notes after the results.", "structure": {"cell": {"a": 8.807, "c": 21.536}, "sites": [["Ba", "3a", 0, 0, 0], ["Ba", "9b", 0.1635, 0.8365, 0.3258], ["Ba", "9b", 0.1691, 0.8309, 0.8194], ["La", "3a", 0, 0, 0.469], ["Rh", "9b", 0.1751, 0.8249, 0.0774]], "relaxed_in": "r²SCAN+rVV10", "starting_structure": "a calculated one from the Alexandria database"}, "values": {"filled_shells": {"Ba 5p": {"electrons_per_atom": 6.0, "centre_eV": -14.04, "lower_mark_eV": -14.3, "upper_mark_eV": -13.8}, "La 5d": {"electrons_per_atom": 2.2, "centre_eV": -1.82, "lower_mark_eV": -2.6, "upper_mark_eV": -0.3}, "La 4f": {"electrons_per_atom": 0.2, "centre_eV": -1.91, "lower_mark_eV": -2.4, "upper_mark_eV": -1.3}, "Rh 4d": {"electrons_per_atom": 8.9, "centre_eV": -1.94, "lower_mark_eV": -2.5, "upper_mark_eV": -1.6}}, "states_at_the_fermi_level_per_eV_per_atom": 0.54, "mean_states_per_eV_per_atom_in_ranges_from_the_fermi_level": {"−1.5 to 0 eV": 0.69, "−0.3 to 0 eV": 0.6, "0 to 0.3 eV": 0.52, "0 to 1.5 eV": 1.04}, "shares_at_the_fermi_level_percent": {"Ba 5d": 61, "La 5d": 9, "Rh 4d": 4, "the rest": 25}, "states_at_the_fermi_level_per_eV_per_atom_of_its_element": {"Ba 5d": 0.52, "La 5d": 0.52, "La 4f": 0.017, "Rh 4d": 0.087}}, "ground_state": {"method": "r²SCAN+rVV10", "program": "our DFT code", "energy_above_hull_meV_per_atom": null, "magnetic_order": "ferrimagnetic"}, "notes_on_the_results": {"notes": ["Within 1.5 eV of the Fermi level the density of states, per eV and atom and averaged over about 0.1 eV, is highest (1.75) at the upper end of that range. Within 1.5 eV of the Fermi level it is lowest (0.43) at −1.00 eV.", "The remaining notes are on the crystal's structure and ground state.", "The crystal's relaxation moved far from the starting structure.", "The crystal's relaxation began in space group Cm with 11 atoms in the primitive cell, and ended within 0.03 Å of the higher symmetry of space group R3m.", "The spin density's absolute value adds up to 1.51 μB per formula unit, and the moments within atomic spheres, without their signs, to 0.06. Before it's relaxed, this state lies 6.9 meV per atom below the one without spin. DFT often gives a metal weak moments that the real one lacks, so this one's may not be real.", "The energy above the hull has no value, since the competing phases weren't searched for spins that no one atom holds, which could lower them too. The crystal's state without spin lies at least 41 meV per atom above the hull, by our list of measured and predicted phases in the same method, and perhaps much more."]}, "run_times": {"this_property": ["Our DFT code, r²SCAN+rVV10 single point with density of states, 6 runs (11 atoms, 9×9×9 k-mesh for the density of states, spin-polarised): from 7.8 min (5×5×5 k-mesh) to 32 min (8×8×8 k-mesh) on 16 vCPUs (Intel Xeon), summing to 87 min.", "Our DFT code, r²SCAN+rVV10 single point with density of states, 2 runs (11 atoms, 8×8×8 k-mesh, 9×9×9 k-mesh for the density of states, spin-polarised): 18 to 20 min each on 32 vCPUs (Intel Xeon).", "Together these used 43 vCPU-hours.", "Of these, the runs added for the analysis of the shells (methods run: r²SCAN+rVV10) used 19 vCPU-hours.", "Of these, the runs added for the analysis of the Fermi level (methods run: r²SCAN+rVV10) used 24 vCPU-hours.", "A calculation may also rest on runs that weren't added for it."]}}